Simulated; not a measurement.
{"formula": "TiTaVO6", "space_group": "P4_2nm", "property": "Bader charges", "method": {"name": "r²SCAN+U (U = 1.4 eV on Ti and 1 eV on V), with Bader's analysis of the density", "program": "our DFT code", "known_error": "In our tests on over 100 crystals, our DFT code's and VASP's mean charges of an element differed by 0.01 e in the median, and by about 0.3 e at most, in perchlorates, where our DFT code's match a calculation with all the electrons."}, "notes": ["A Bader charge is not an oxidation state: in a salt it's usually smaller, and in an alloy it also counts how the atoms share the space.", "Our own script averages the atoms' charges, and gives any maximum of the density on a bond between two like atoms of a non-metal or metalloid to those atoms.", "The values leave out spin–orbit coupling.", "The remaining notes are on the crystal's structure and ground state.", "In our tests on oxides, the gap in r²SCAN with a U missed measured ones by 0.5 eV on average, and was about as often too wide as too narrow.", "r²SCAN+U can choose the wrong magnetic order, or give one to a crystal that really has none."], "structure": {"cell": {"a": 4.651, "c": 9.048}, "sites": [["Ti", "2a", 0, 0, 0], ["Ta", "2a", 0, 0, 0.3377], ["V", "2a", 0, 0, 0.6693], ["O", "4c", 0.1946, 0.1946, 0.1686], ["O", "4c", 0.1976, 0.1976, 0.84], ["O", "4c", 0.2012, 0.2012, 0.4989]], "relaxed_in": "r²SCAN+U (U = 1.4 eV on Ti and 1 eV on V)", "starting_structure": "a calculated one from the Alexandria database"}, "values": {"mean_charges_e": {"Ti": 2.43, "Ta": 3.05, "V": 2.01, "O": -1.25}, "mean_basin_volumes_Å3": {"Ti": 6.8, "Ta": 8.9, "V": 7.9, "O": 12.4}}, "ground_state": {"method": "r²SCAN+U", "program": "our DFT code", "energy_above_hull_meV_per_atom": 4, "magnetic_order": "antiferromagnetic"}, "run_times": {"this_property": ["Our DFT code, r²SCAN+U single point with Bader charges (36 atoms, 96 k-points, spin-polarised): 65 s on 16 vCPUs (AMD EPYC)."]}}